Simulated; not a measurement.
{"formula": "InAlSe3", "space_group": "C2/m", "property": "band gap", "method": {"name": "HSE06, without phonons or spin–orbit coupling, but for the values that name the coupling", "program": "dft", "known_error": "In our tests on 150 semiconductors to which it gave 1 to 4 eV, HSE06 missed the measured gap by 0.3 eV on average, and was up to about 1 eV too narrow in ionic ones."}, "notes": ["HSE06's band edges were sought on its k-mesh, at points where the ground state's bands lie at or near their edges, and where its own levels pointed to a narrower gap. So a place that symmetry doesn't fix is usually taken from those bands, and is only rough.", "Coordinates of k are in the reciprocal axes of the conventional cell."], "values": {"band_gap_eV": 1.66, "gap_type": "indirect", "valence_top_at": "near k = (0.1, 0.25, 0.21)", "conduction_bottom_at": "Γ", "least_direct_gap_eV": 1.7, "least_direct_gap_at": "Γ", "band_gap_with_spin_orbit_eV": 1.66}, "structure": {"cell": {"a": 13.246, "b": 3.855, "c": 10.425, "beta": 94.45}, "sites": [["In", "4i", 0.155, 0, 0.3842], ["Al", "4i", 0.4202, 0, 0.2009], ["Se", "4i", 0.1427, 0, 0.9043], ["Se", "4i", 0.3576, 0, 0.4224], ["Se", "4i", 0.3964, 0, 0.7794]], "relaxed_in": "r²SCAN+rVV10", "starting_structure": "a calculated one from the Alexandria database"}, "ground_state": {"method": "r²SCAN+rVV10", "program": "dft", "energy_above_hull_meV_per_atom": 88, "band_gap_eV": 1.22, "magnetic_order": "none"}, "notes_on_the_results": {"notes": ["Spin–orbit coupling doesn't change the gap in r²SCAN on this structure, and so is taken not to change HSE06's.", "The remaining notes are on the crystal's structure and ground state.", "The crystal lies 88 meV per atom above another structure of this formula, one from the Materials Project in space group P6_1."]}, "run_times": {"this_property": ["HSE06 single point with band energies (10 atoms, 60 k-points, bands at 4 k-points): 39 s on 16 vCPUs (Intel Xeon).", "r²SCAN single point, 2 runs (10 atoms): 15 s (40 k-points) and 37 s (160 k-points) on 4 vCPUs (Intel Xeon).", "r²SCAN single point with band energies (10 atoms, 40 k-points, bands at 99 k-points): 11 s on 16 vCPUs (Intel Xeon).", "r²SCAN single point with band energies, 3 runs (10 atoms, 40 k-points): from 20 s to 30 s (both of those: bands at 15 k-points) on 4 vCPUs (Intel Xeon), summing to 74 s.", "r²SCAN+SOC single point with band energies (10 atoms, 40 k-points, with a search for the band edges over many further k-points): 21 s on 16 vCPUs (Intel Xeon).", "Together these used 27 vCPU-minutes.", "Of these, the runs added for a study of the band edges with spin–orbit coupling (methods run: r²SCAN, r²SCAN+SOC) used 17 vCPU-minutes.", "A calculation may also rest on runs that weren't added for it."]}}